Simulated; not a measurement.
{"formula": "Ni3Ir", "space_group": "C2/m", "property": "plasma frequency and Fermi velocity", "method": {"name": "r²SCAN", "program": "The DFT code and BoltzTraP2 26.3.1", "known_error": "In our tests on 28 metals, its plasma frequencies missed the measured ones by 13% in the median and were mostly too high, most of all in the magnets Fe and FeSn, at 1.7 and 2.6 times the measured."}, "notes": ["BoltzTraP2 interpolated the bands from 10410 irreducible k-points. The sums over the Fermi surface are at 300 K, without spin–orbit coupling. The plasma frequency is Drude's, unscreened. All electrons are taken to have one mean free path λ, which isn't calculated. Correlations that make electrons heavier are left out.", "These are the figures of the magnetic order that is given, and can change much with that order.", "The remaining notes are on the crystal's structure and ground state.", "r²SCAN can give a metal moments that are too large, or that the real one lacks, and can choose the wrong order."], "values": {"plasma_frequency_eV": 5.42, "rms_fermi_velocity_1e5_m_per_s": 3.62, "resistivity_times_mean_free_path_1e-16_ohm_m2": 7.08, "lowest_plasma_frequency_eV": 3.78, "highest_plasma_frequency_eV": 6.5, "resistivity_times_mean_free_path_along_best_axis_1e-16_ohm_m2": 5.17, "resistivity_times_mean_free_path_along_worst_axis_1e-16_ohm_m2": 12.6, "spin_polarisation_of_current_percent": 13}, "structure": {"cell": {"a": 8.431, "b": 2.576, "c": 4.366, "beta": 100.57}, "sites": [["Ni", "2a", 0, 0, 0], ["Ni", "4i", 0.251, 0, 0.7544], ["Ir", "2d", 0, 0.5, 0.5]], "relaxed_in": "r²SCAN", "starting_structure": "a calculated one from the Alexandria database"}, "ground_state": {"method": "r²SCAN", "program": "dft", "energy_above_hull_meV_per_atom": 20, "magnetic_order": "ferromagnetic"}, "notes_on_the_results": {"notes": ["The plasma frequency is 6.50 eV along b, 5.63 at 2° from c and 3.78 at 2° from the normal to the bc plane, with a root mean square of 5.42.", "The resistivity times λ is 5.17 × 10⁻¹⁶ Ω m² along b, 6.59 at 4° from c and 12.6 at 4° from the normal to the bc plane, with a harmonic mean of 7.08.", "The mean plasma frequency is 4.08 eV for the majority spin and 3.57 eV for the minority spin, which add in squares. In these sums the two spins have 0.27 and 0.73 states per eV and atom, with root-mean-square velocities of 5.22 and 2.80 × 10⁵ m/s. With one relaxation time, the current's spin polarisation is 13%, in favour of the majority spin.", "The remaining notes are on the crystal's structure and ground state.", "Another structure of this formula, one from Alexandria in space group Pnma, lies 6 meV per atom below the crystal."]}, "run_times": {"this_property": ["r²SCAN single point with band energies, 24 runs (4 atoms, 5,184 k-points, spin-polarised): from 23 s (bands at 800 k-points) to 39 s (bands at 801 k-points) on 16 vCPUs (AMD EPYC), summing to 12 min.", "BoltzTraP2, band interpolation and Boltzmann transport, 2 runs (4 atoms): 20 s (13 bands, 457 irreducible k-points) and 26 s (14 bands, 1,352 irreducible k-points) on 4 vCPUs (AMD EPYC).", "BoltzTraP2, band interpolation and Boltzmann transport, 2 runs (4 atoms, 14 bands): 54 s (3,988 irreducible k-points) and 5.3 min (10,410 irreducible k-points) on 32 vCPUs (Intel Xeon).", "Together these used 6.5 vCPU-hours."]}}